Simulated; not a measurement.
{"formula": "Ca2BiSbO6", "space_group": "R3", "property": "Seebeck coefficient against doping and temperature", "of": {"carriers": "holes"}, "method": {"name": "Boltzmann equation at a constant relaxation time, on r²SCAN's bands with spin–orbit coupling", "program": "The DFT code and BoltzTraP2 26.3.1", "known_error": "In our only tests with gaps over 1 eV in r²SCAN, on three oxides and TiCoSb, whose gaps reach 2.2 eV, it fell short of all 14 measured coefficients, typically by a third."}, "notes": ["BoltzTraP2 interpolated the bands from 289 k-points that symmetry leaves distinct, and misses further points near the edges by about 1 meV.", "Each mass is that of one parabolic band with as many holes and the same conductivity or Seebeck coefficient.", "The values without an axis are for grains of all orientations side by side.", "While one sign of carrier conducts, the coefficient depends on how the relaxation time changes with energy, and not on its length. The second set of values has scattering in proportion to the density of states, which in doped crystals missed measurements by more, nearly always falling short, and sometimes had the wrong sign.", "Doping only moves the Fermi level in the static crystal's bands, which is crude at 10²¹ per cm³. Phonon drag and polarons are left out, and whether the crystal can be so doped or so heated isn't calculated.", "The remaining notes are on the crystal's structure and ground state.", "With spin–orbit coupling a gap in r²SCAN is usually too narrow, so it needn't be nearer the real one than the gap without."], "caution": "Some of these results are doubtful; see the notes after them.", "values": {"net_doping_per_cm3": [1e+18, 1e+19, 1e+20, 1e+21], "seebeck_coefficient_microvolt_per_K": {"300 K": [716, 518, 320, 130], "600 K": [771, 573, 374, 175], "900 K": [792, 594, 395, 194]}, "seebeck_coefficient_with_scattering_by_density_of_states_microvolt_per_K": {"300 K": [679, 481, 286, 114], "600 K": [757, 558, 361, 168], "900 K": [786, 588, 389, 190]}, "seebeck_coefficient_by_axis_microvolt_per_K": {"a": {"300 K": [708, 510, 312, 123], "600 K": [763, 565, 367, 168], "900 K": [786, 587, 388, 187]}, "c": {"300 K": [725, 526, 329, 138], "600 K": [778, 580, 382, 182], "900 K": [798, 600, 401, 199]}}, "conductivity_over_relaxation_time_1e18_per_ohm_m_s": {"300 K": [0.013, 0.13, 1.3, 12], "600 K": [0.011, 0.11, 1.1, 9.8], "900 K": [0.0088, 0.088, 0.87, 8.1]}, "conductivity_over_relaxation_time_by_axis_1e18_per_ohm_m_s": {"a": {"300 K": [0.01, 0.1, 0.99, 8.7], "600 K": [0.0076, 0.076, 0.75, 6.8], "900 K": [0.006, 0.06, 0.6, 5.5]}, "c": {"300 K": [0.02, 0.2, 2.0, 19], "600 K": [0.017, 0.17, 1.7, 16], "900 K": [0.014, 0.14, 1.4, 13]}}, "fermi_level_below_the_valence_band_top_eV": {"300 K": [-0.16, -0.1, -0.04, 0.04], "600 K": [-0.36, -0.25, -0.12, 0.01], "900 K": [-0.59, -0.41, -0.23, -0.03]}, "conductivity_mass_in_electron_masses": {"300 K": [2.1, 2.1, 2.1, 2.4], "600 K": [2.6, 2.6, 2.7, 2.9], "900 K": [3.2, 3.2, 3.2, 3.5]}, "seebeck_mass_in_electron_masses": {"300 K": [5.6, 5.6, 5.6, 5.0], "600 K": [4.3, 4.3, 4.3, 3.9], "900 K": [3.4, 3.4, 3.3, 3.0]}, "highest_power_factor_over_relaxation_time_1e10_W_per_m_K2_s": {"300 K": 22, "600 K": 30, "900 K": 30}, "doping_at_that_power_factor_per_cm3": {"300 K": 6e+20, "600 K": 9e+20, "900 K": 1e+21}, "seebeck_coefficient_at_that_power_factor_microvolt_per_K": {"300 K": 173, "600 K": 189, "900 K": 194}, "gap_of_these_bands_eV": 2.69}, "structure": {"cell": {"a": 5.733, "c": 14.983}, "sites": [["Ca", "3a", 0, 0, 0], ["Ca", "3a", 0, 0, 0.4904], ["Bi", "3a", 0, 0, 0.2196], ["Sb", "3a", 0, 0, 0.7064], ["O", "9b", 0.0155, 0.3912, 0.4386], ["O", "9b", 0.0721, 0.6899, 0.2853]], "relaxed_in": "r²SCAN", "starting_structure": "a calculated one from the Alexandria database"}, "ground_state": {"method": "r²SCAN", "program": "dft", "energy_above_hull_meV_per_atom": 43, "magnetic_order": "none"}, "notes_on_the_results": {"notes": ["The bands have a gap of 2.69 eV, against a gap of 2.99 eV without spin–orbit coupling.", "Within 0.3 eV of their top, the valence bands have maxima at the zone-boundary point k = (0, 0.5, 1) (3 valleys). Here k is in the reciprocal axes of the conventional cell. Valleys with a barrier of under 15 meV between them count as one.", "The highest power factor is sought among the dopings of 10¹⁷ to 10²¹ per cm³ that give the coefficient the carriers' own sign, and leave the Fermi level within 0.5 eV of the gap. At 900 K it is still rising at one of those limits.", "The remaining notes are on the crystal's structure and ground state.", "Without spin–orbit coupling, a wide gap in r²SCAN of an oxide of Bi is typically within about 10% of the measured edge of absorption."]}, "run_times": {"this_property": ["r²SCAN+SOC single point with band energies, 3 runs (10 atoms, 4×4×4 k-mesh): from 9 s (bands at 20 k-points) to 38 s (bands at 253 k-points) on 16 vCPUs, summing to 72 s.", "BoltzTraP2, band interpolation and Boltzmann transport (10 atoms, 4 bands, 289 irreducible k-points): 5 s on 4 vCPUs (AMD EPYC).", "BoltzTraP2, band interpolation and search for valleys (10 atoms, 4 bands, 289 irreducible k-points): 3 s on 4 vCPUs (AMD EPYC).", "Together these used 20 vCPU-minutes."]}}